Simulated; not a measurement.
{"formula": "Sr2Au4Ge3As", "space_group": "P-4m2", "property": "optical response and colour of a metal", "method": {"name": "r²SCAN", "program": "dft", "known_error": "In our tests on 21 metals, its reflectance near 633 nm missed the measured one by 4 percentage points in the median, but by 19 to 28 in copper, TiN and AuAl₂, and in an earlier test by 38 in VN."}, "notes": ["The spectrum is that of independent particles, without local fields or spin–orbit coupling. The free electrons' damping isn't calculated, but taken as 0.1 eV. The transitions between bands are smeared by 0.1 eV, and their lifetimes, which would smooth peaks and dips, are left out.", "A reflectance is a flat surface's at normal incidence, and the colour is that of its mirror reflection in daylight. They and ε are means over polarisations. The film is free-standing and has that mean ε, and the sunlight is AM1.5G. The sphere is far smaller than the wavelength, and a value for a range is a mean over photon energy.", "r²SCAN puts the filled d bands of Au too high, so any transitions from them begin too low, in a true metal by some tenths of an eV.", "The lowest plasmon is taken as the first energy at which ε₁ rises through zero with an ε₂ under 2, or under 5 if that zero is sharp. The strongest peak of energy loss can lie far higher. Over 8 eV ε₁ often grazes zero, so the plasmon can be many eV wide, and another zero could have counted. Its energy hasn't been tested against measurement."], "values": {"unscreened_plasma_energy_of_free_electrons_eV": 4.24, "least_unscreened_plasma_energy_over_polarisations_eV": 3.07, "polarisation_of_plasmon_and_onset": "across c", "lowest_plasmon_eV": 12.54, "interband_onset_eV": null, "reflectance_percent": {"450 nm": 44, "550 nm": 47, "633 nm": 55, "650 nm": 55}, "permittivity_at_633_nm": {"ε1": -4.6, "ε2": 12}, "interband_ε2": {"0.5 eV": 79, "0.75 eV": 53, "1 eV": 37, "1.25 eV": 22, "1.5 eV": 16, "2 eV": 12, "3 eV": 10, "5 eV": 6.8}, "plasmonic_quality_−ε1/ε2_at_633_nm": 0.37, "colour_CIELAB": {"L*": 75, "a*": 2, "b*": 4, "C*": 5}, "sunlight_absorbed_by_an_opaque_piece_percent": 39, "daylight_through_a_10_nm_film_percent": 36, "width_of_hyperbolic_range_eV": 0.0, "absorption_of_a_small_sphere_in_water_um2_per_um3": {"400 to 700 nm": 22, "700 to 1350 nm": 6.2}, "mean_interband_ε2_from_800_to_2500_nm": 39}, "structure": {"cell": {"a": 4.538, "c": 10.551}, "sites": [["Sr", "2g", 0, 0.5, 0.2476], ["Au", "1a", 0, 0, 0], ["Au", "1b", 0.5, 0.5, 0], ["Au", "2g", 0, 0.5, 0.6327], ["Ge", "1c", 0.5, 0.5, 0.5], ["Ge", "2g", 0, 0.5, 0.8719], ["As", "1d", 0, 0, 0.5]], "relaxed_in": "r²SCAN", "starting_structure": "a calculated one from the Alexandria database"}, "ground_state": {"method": "r²SCAN", "program": "dft", "energy_above_hull_meV_per_atom": 75, "magnetic_order": "none"}, "notes_on_the_results": {"notes": ["The free electrons' plasma energy is 4.24 eV (4.7 across c and 3.1 along c). The plasmon is given for light polarised across c, where the crystal conducts best. With the transitions between bands, the lowest plasmon lies at 12.54 eV, where that polarisation's ε₁ rises through zero and ε₂, with the free electrons' part, is 0.99.", "For light polarised across c, the ε₂ of the transitions between bands is already over 1 at 0.3 eV, the lowest energy that is looked at, so no onset is given. A clear window, in which it stays under 1 just above the plasmon, is looked for only where the plasmon lies under 5 eV.", "At 633 nm, depending on the polarisation, it reflects 58% across c and 49% along c, a contrast of 9 points.", "The absorption of a small sphere of it in water has no strong, clear peak between 0.5 and 5 eV, but rises to 62 μm² per μm³ by 5 eV. The sphere's plasmon needs ε₁ near −3.5 and a small ε₂.", "From 2.36 eV to 3.60 eV, ε₁ is negative for one polarisation and positive for another, and that is the widest of several such stretches. But to count as hyperbolic it has to be larger in size than ε₂ in both, and no such range is 0.05 eV wide. Within that stretch it comes nearest at 2.64 eV, where ε is −3.5 + 11i across c and 2.8 + 8.4i along c."]}, "run_times": {"this_property": ["r²SCAN single point with independent-particle optics (10 atoms, 294 k-points, 147-point k-mesh for the optics, 150 bands, k·p interpolation between the k-points): 98 s on 4 vCPUs (AMD EPYC)."]}}